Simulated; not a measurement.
{"formula": "MgHfN2", "space_group": "Pnma", "property": "Bader charges", "method": {"name": "r²SCAN, with Bader's analysis of the density", "program": "our DFT code", "known_error": "In our tests on over 100 crystals, our DFT code's and VASP's mean charges of an element differed by 0.01 e in the median, and by about 0.3 e at most, in perchlorates, where our DFT code's match a calculation with all the electrons."}, "notes": ["Sites are numbered by element in the order of the structure's list, and are given only where an element's atoms differ by 0.05 e or more.", "A Bader charge is not an oxidation state: in a salt it's usually smaller, and in an alloy it also counts how the atoms share the space.", "Our own script averages the atoms' charges, and gives any maximum of the density on a bond between two like atoms of a non-metal or metalloid to those atoms.", "The values leave out spin–orbit coupling.", "The remaining notes are on the crystal's structure and ground state.", "The gap in r²SCAN is typically 20 to 30% too narrow, by our tests."], "values": {"mean_charges_e": {"Mg": 1.71, "Hf": 2.35, "N": -2.03}, "charges_of_unlike_sites_e": {"N1": -2.06, "N2": -2.0}, "mean_basin_volumes_Å3": {"Mg": 5.0, "Hf": 11.6, "N": 17.7}}, "structure": {"cell": {"a": 6.368, "b": 4.419, "c": 7.386}, "sites": [["Mg", "4c", 0.0783, 0.25, 0.1187], ["Hf", "4c", 0.0878, 0.25, 0.6304], ["N", "4c", 0.4157, 0.25, 0.632], ["N", "4c", 0.4206, 0.25, 0.1152]], "relaxed_in": "r²SCAN", "starting_structure": "a calculated one from the Alexandria database"}, "ground_state": {"method": "r²SCAN", "program": "our DFT code", "energy_above_hull_meV_per_atom": 49, "magnetic_order": "none"}, "notes_on_the_results": {"notes": ["The remaining notes are on the crystal's structure and ground state.", "The crystal lies 49 meV per atom above another structure of this formula, one built by analogy with a form of MgZrN₂, in space group I4_1/amd."]}, "run_times": {"this_property": ["Our DFT code, r²SCAN single point with Bader charges (16 atoms, 200 k-points): 27 s on 4 vCPUs (AMD EPYC)."]}}